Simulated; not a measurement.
{"formula": "Zr4GeTe4", "space_group": "C2/m", "property": "Bader charges", "method": {"name": "r²SCAN+rVV10, with Bader's analysis of the density", "program": "our DFT code", "known_error": "In our tests on over 100 crystals, our DFT code's and VASP's mean charges of an element differed by 0.01 e in the median, and by about 0.3 e at most, in perchlorates, where our DFT code's match a calculation with all the electrons."}, "notes": ["Sites are numbered by element in the order of the structure's list, and are given only where an element's atoms differ by 0.05 e or more.", "A Bader charge is not an oxidation state: in a salt it's usually smaller, and in an alloy it also counts how the atoms share the space.", "Our own script averages the atoms' charges, and gives any maximum of the density on a bond between two like atoms of a non-metal or metalloid to those atoms.", "Electrons between the atoms, as in an electride, count as an atom's unless the density has a maximum there.", "The values leave out spin–orbit coupling."], "structure": {"cell": {"a": 13.57, "b": 4.008, "c": 9.965, "beta": 120.26}, "sites": [["Zr", "4i", 0.1811, 0, 0.2738], ["Zr", "4i", 0.4171, 0, 0.0862], ["Ge", "2a", 0, 0, 0], ["Te", "4i", 0.1928, 0, 0.7986], ["Te", "4i", 0.3981, 0, 0.5902]], "relaxed_in": "r²SCAN+rVV10", "starting_structure": "a calculated one from the Alexandria database"}, "values": {"mean_charges_e": {"Zr": 1.57, "Ge": -1.97, "Te": -1.07}, "charges_of_unlike_sites_e": {"Zr1": 1.6, "Zr2": 1.53, "Te1": -1.12, "Te2": -1.02}, "mean_basin_volumes_Å3": {"Zr": 15.7, "Ge": 26.1, "Te": 36.3}}, "ground_state": {"method": "r²SCAN+rVV10", "program": "our DFT code", "energy_above_hull_meV_per_atom": 18, "magnetic_order": "none"}, "run_times": {"this_property": ["Our DFT code, r²SCAN+rVV10 single point with Bader charges (9 atoms, 400 k-points): 18 s on 16 vCPUs (AMD EPYC)."]}}